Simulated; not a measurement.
{"formula": "Tm2Re3Si5", "space_group": "P4/mnc", "property": "electric field gradients and quadrupole couplings", "method": {"name": "r²SCAN", "program": "our DFT code", "known_error": "In our tests on 74 crystals, 83 quadrupole couplings of various elements lay typically 10% from the measured ones, and within 25% four times in five, though small ones can be far off."}, "notes": ["The gradients are for atoms at rest. Vzz is the tensor's principal value of largest size. A coupling is the size of eQVzz/h, for the isotope's tabulated quadrupole moment Q (Stone, IAEA, INDC(NDS)-0833, 2021). A site's number counts its element's sites in the structure's order. The gradients are calculated with harder PAW data than usual, which can change the gradients at elements other than Re by about a tenth.", "Spin–orbit coupling is left out, which can move the gradients at and beside Re. In our tests it moved some heavy elements' by next to nothing, and Bi's in Bi₂Se₃ by over half.", "In our tests on five metals of lanthanides with 4f in the core, each relaxed in both codes, our DFT code's and VASP's gradients at atoms other than the lanthanide and Pt differed by up to a quarter, and small ones and their asymmetries by more.", "Any hyperfine field from the 4f moments of Tm is left out.", "The remaining notes are on the crystal's structure and ground state.", "Tm is calculated as trivalent, with its 4f electrons held in the core, so their moment and levels are left out. Its PAW file is pslibrary's, regenerated with an added f projector that was set by agreement with VASP.", "The ground state's values with spin–orbit coupling are our DFT code's without it, plus the changes that VASP finds in r²SCAN, since our DFT code can't add it with our PAW files that hold 4f electrons in the core."], "caution": "Some of these results are doubtful; see the notes after them.", "structure": {"cell": {"a": 10.919, "c": 5.439}, "sites": [["Tm", "8h", 0.0784, 0.2376, 0], ["Re", "4d", 0, 0.5, 0.25], ["Re", "8h", 0.3531, 0.6241, 0], ["Si", "4e", 0, 0, 0.2411], ["Si", "8g", 0.1724, 0.6724, 0.25], ["Si", "8h", 0.1865, 0.4723, 0]], "relaxed_in": "r²SCAN", "starting_structure": "a calculated one from the Materials Project"}, "values": {"sites": {"Tm": {"Vzz_1e21_V_per_m2": null}, "Re1": {"Vzz_1e21_V_per_m2": -7.64, "asymmetry": 0.12, "Vzz_axis": "along c (towards a neighbouring Re)", "isotope": "187Re", "quadrupole_coupling_size_MHz": 358, "highest_NQR_line_MHz": 107}, "Re2": {"Vzz_1e21_V_per_m2": -13.7, "asymmetry": 0.72, "Vzz_axis": "at right angles to c", "isotope": "187Re", "quadrupole_coupling_size_MHz": 643, "highest_NQR_line_MHz": 178}, "Si1": {"Vzz_1e21_V_per_m2": 3.32, "asymmetry": 0.0}, "Si2": {"Vzz_1e21_V_per_m2": 5.68, "asymmetry": 0.58}, "Si3": {"Vzz_1e21_V_per_m2": -4.36, "asymmetry": 0.22}}}, "ground_state": {"method": "r²SCAN", "program": "our DFT code", "energy_above_hull_meV_per_atom": 0, "magnetic_order_without_4f_moments": "none"}, "notes_on_the_results": {"notes": ["In 10²¹ V/m², Vzz comes out as +16.3 (asymmetry 0.33) at Tm. That isn't given as a value, since the 4f electrons are frozen as a round shell, which leaves out their own gradient.", "By Löwdin's projections, Re1's d orbitals hold 6.21 electrons, and dxy + dx²−y² − (dxz + dyz)/2 − dz² is +0.23, with z along the axis of Vzz; Re2's d orbitals hold 6.34 electrons, and dxy + dx²−y² − (dxz + dyz)/2 − dz² is −0.08, with z along the axis of Vzz. These counts move charge from anions to cations, so they compare only between sites with like neighbours, and to about 0.03 electron. A positive imbalance makes Vzz more positive, but uneven p orbitals, which aren't counted, often outweigh it.", "At Si1, Si2 and Si3, a coarser mesh of k-points may change the gradient by up to a quarter, or by 0.04 × 10²¹ V/m² where it is small."]}, "run_times": {"this_property": ["Our DFT code, r²SCAN single point with electric field gradients, 2 runs (40 atoms, 800 eV cutoff): 48 s (80 k-points) and 57 s (160 k-points) on 16 vCPUs (AMD EPYC).", "Our DFT code, r²SCAN single point (40 atoms, 160 k-points): 33 s on 16 vCPUs (AMD EPYC).", "Together these used 37 vCPU-minutes."]}}